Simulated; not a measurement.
{"formula": "MnNi3Zn2", "space_group": "P4/mmm", "property": "relaxed structure and formation energy", "method": {"name": "r²SCAN", "program": "dft", "known_error": "On magnetic metals in our tests, it missed measured formation enthalpies by 0.08 eV per atom and volumes by 2% on average. Its competing phases and elements may have used any of our builds. Put on one zero, their energies agreed within 0.13 meV per atom in nine of ten, but about one magnetic run in fifty ended in another state."}, "notes": ["A learned potential took the relaxation's first steps, and DFT finished it. No distortion of lower symmetry was looked for, except any that an order of spins or orbitals brings, so the crystal may be unstable against one.", "The hull is built from a list of measured and predicted phases of these elements, in the same method. Most of those were relaxed by a learned potential and then loosely by DFT, which in a few left the potential's cell as it was.", "In our tests the cohesive energies of 22 transition metals missed by 0.4 eV per atom on average, and a compound carries its elements' errors in proportion.", "The states at the Fermi level are averaged over about 0.1 eV.", "A label such as Ni1 counts that element's sites, in the structure's order.", "The formation energy is relative to antiferromagnetic δ-Mn (lower in r²SCAN than its usual form), ferromagnetic fcc Ni and hcp Zn.", "Our list of phases has no other structure of this formula, so none was compared.", "r²SCAN can give a metal moments that are too large, or that the real one lacks, and can choose the wrong order."], "structure": {"cell": {"a": 2.887, "c": 8.52}, "sites": [["Mn", "1a", 0, 0, 0], ["Ni", "1d", 0.5, 0.5, 0.5], ["Ni", "2h", 0.5, 0.5, 0.1686], ["Zn", "2g", 0, 0, 0.3354]], "relaxed_in": "r²SCAN", "before_relaxation": {"source": "a calculated one from the Alexandria database", "space_group": "P4/mmm", "cell": {"a": 2.931, "c": 8.49}, "sites": [["Mn", "1a", 0, 0, 0], ["Ni", "1d", 0.5, 0.5, 0.5], ["Ni", "2h", 0.5, 0.5, 0.1639], ["Zn", "2g", 0, 0, 0.3328]]}}, "values": {"formation_energy_eV_per_atom": -0.253, "energy_above_hull_meV_per_atom": 19, "cohesive_energy_eV_per_atom": 3.61, "band_gap_eV": 0.0, "states_at_fermi_level_per_eV_per_atom": 0.36, "unenhanced_sommerfeld_coefficient_mJ_per_K2_per_mol_of_atoms": 0.85, "density_g_per_cm3": 8.46, "volume_Å3_per_atom": 11.84, "magnetic_order": "ferromagnetic", "kind_of_order_is_decided_in_this_method": true, "net_moment_μB_per_formula_unit": 5.17, "dimensions_of_bonding": 3, "is_polar": false, "nearest_neighbours_Å": {"Ni–Zn": 2.48, "Mn–Ni": 2.5}, "neighbours": {"Mn": "8 Ni at 2.50 Å, 2 Zn at 2.86 Å and 4 Mn at 2.89 Å", "Ni1": "8 Zn at 2.48 Å and 6 Ni (2 at 2.82 and 4 at 2.89 Å)", "Ni2": "4 Zn at 2.49 Å, 4 Mn at 2.50 Å and 6 Ni (1 at 2.82, 1 at 2.87 and 4 at 2.89 Å)", "Zn": "8 Ni (4 at 2.48 and 4 at 2.49 Å), 5 Zn (1 at 2.81 and 4 at 2.89 Å) and 1 Mn at 2.86 Å"}, "lowest_mixture_of_other_formulas": [{"formula": "MnNi2Zn", "space_group": "Fm-3m", "share_of_atoms": 0.667, "formation_energy_eV_per_atom": -0.28, "structure_is_from": "the Materials Project"}, {"formula": "NiZn", "space_group": "P4/mmm", "share_of_atoms": 0.333, "formation_energy_eV_per_atom": -0.254, "structure_is_from": "the Materials Project"}], "energy_above_that_mixture_meV_per_atom": 19}, "run_times": {"relaxation_and_ground_state": ["The learned potential PET-OMat, first guess at the structure, which DFT may not use (6 atoms): 12 s on 4 vCPUs (AMD EPYC).", "r²SCAN single point, 12 runs (spin-polarised): from 8 s (6 atoms, 128 k-points) to 23 s (12 atoms, 300 k-points, light settings) on 4 vCPUs (AMD EPYC), summing to 3.1 min.", "r²SCAN single point, 7 runs (spin-polarised): from 11 s (12 atoms, 400 k-points, light settings) to 43 s (24 atoms, 192 k-points, light settings) on 16 vCPUs (AMD EPYC), summing to 2.6 min.", "r²SCAN relaxation (6 atoms, 486 k-points, spin-polarised, 6 steps): 24 s on 4 vCPUs (AMD EPYC).", "r²SCAN relaxation, 5 runs (spin-polarised): from 10 s (6 atoms, 1,152 k-points, 4 steps) to 33 s (12 atoms, 320 k-points, 9 steps) on 16 vCPUs (AMD EPYC), summing to 1.9 min.", "r²SCAN single point (24 atoms, 288 k-points, spin-polarised): 5.3 min on 16 vCPUs (AMD EPYC).", "r²SCAN relaxation (24 atoms, 288 k-points, spin-polarised, 4 steps): 16 min on 16 vCPUs (AMD EPYC).", "r²SCAN single point with band energies (6 atoms, 1,152 k-points, bands at 288 k-points, spin-polarised): 13 s on 16 vCPUs (AMD EPYC).", "Together these used 7.1 vCPU-hours."]}}